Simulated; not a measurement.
{"formula": "Y2IrSi", "space_group": "Amm2", "property": "Mössbauer parameters", "of": {"nucleus": "193Ir"}, "method": {"name": "r²SCAN", "program": "dft", "known_error": "These runs use's own PAW data, which differ from the ground state's."}, "notes": ["Spin–orbit coupling is left out, which can move the gradients at and beside Ir. In our tests it moved some heavy elements' by next to nothing, and Bi's in Bi₂Se₃ by over half."], "values": {"sites": {"Ir": {"isomer_shift_mm_per_s": 1.69, "quadrupole_splitting_mm_per_s": 3.35, "Vzz_1e21_V_per_m2": 20.0, "asymmetry": 0.73, "Vzz_axis": "along b"}}}, "structure": {"cell": {"a": 3.938, "b": 4.201, "c": 10.631}, "sites": [["Y", "2a", 0, 0, 0], ["Y", "2b", 0.5, 0, 0.2826], ["Ir", "2a", 0, 0, 0.7176], ["Si", "2b", 0.5, 0, 0.5779]], "relaxed_in": "r²SCAN", "starting_structure": "a calculated one from the Alexandria database"}, "ground_state": {"method": "r²SCAN", "program": "dft", "energy_above_hull_meV_per_atom": 44, "magnetic_order": "none"}, "notes_on_the_results": {"notes": ["The parameters are for atoms at rest. Velocities are for the γ ray of 73 keV. The splitting has the sign of eQVzz, for the ground level's tabulated quadrupole moment Q of +751 mb (Stone, IAEA, INDC(NDS)-0833, 2021).", "By Löwdin's projections in the DFT code, Ir's d orbitals hold 8.14 electrons, and dxy + dx²−y² − (dxz + dyz)/2 − dz² is −0.18, with z along the axis of Vzz. These counts move charge from anions to cations, so they compare only between sites with like neighbours, and to about 0.03 electron. A positive imbalance makes Vzz more positive, but uneven p orbitals, which aren't counted, often outweigh it.", "The isomer shift is against Ir metal, from the density at the nucleus by a straight line that is fitted to the measured shifts of 7 sites. So few sites make the known error itself unsure, and five of them are complex ions, which we calculated in salts of our own choice."]}, "run_times": {"this_property": ["r²SCAN single point with electric field gradients (4 atoms, 11,616 k-points): 6.9 min on 4 vCPUs (Intel Xeon).", "r²SCAN single point with electric field gradients on a coarser k-mesh as a check (4 atoms, 4,400 k-points): 90 s on 4 vCPUs (Intel Xeon).", "r²SCAN single point (4 atoms, 2,496 k-points): 48 s on 4 vCPUs (AMD EPYC).", "Together these used 37 vCPU-minutes."]}}